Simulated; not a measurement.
{"formula": "VBO3", "space_group": "R-3c", "property": "relaxed structure and ground state", "method": {"name": "rVV10", "program": "VASP 6.6.1", "in_general": "The crystal is relaxed with density functional theory in VASP, a plane-wave PAW code, using rVV10, a nonlocal van der Waals functional, with spin. DFT starts from a learned potential's guess (PET-MAD or PET-OMat) where that lies near the starting structure, and from the starting structure too where the guess goes far. A few collinear magnetic orders are tried wherever a moment survives, and the relaxation keeps the starting symmetry unless such an order lowers it. All this is at 0 K, for perfectly ordered crystals, without zero-point energy, spin–orbit coupling or a Hubbard U. VASP gives the energies, forces and stresses, and our own optimiser moves the atoms and the cell, with the stress corrected for the finite cutoff.", "caveats": ["This functional's exchange is a GGA's, which makes a magnetic insulator's gap far too narrow, or closes it. In our test rev-vdW-DF2 gave NiCl₂ 1.0 eV, where HSE06 gave 4.2.", "The ground state's runs didn't search the filling of the open d or f shell, so a state of lower energy, perhaps with a gap, may have been missed."]}, "notes": ["This functional's exchange is a GGA's, which makes a magnetic insulator's gap far too narrow, or closes it. In our test rev-vdW-DF2 gave NiCl₂ 1.0 eV, where HSE06 gave 4.2."], "values": {"volume_Å3_per_atom": 9.16, "density_g_per_cm3": 3.98, "formation_energy_eV_per_atom": -2.495, "band_gap_eV": 0.0, "magnetic_order": "ferromagnetic", "net_spin_moment_μB_per_formula_unit": 2.0, "largest_atomic_spin_moment_μB": 1.58}, "structure": {"cell": {"a": 4.656, "c": 14.643}, "sites": [["V", "6b", 0, 0, 0], ["B", "6a", 0, 0, 0.25], ["O", "18e", 0.2983, 0, 0.25]], "relaxed_in": "rVV10", "starting_structure": "a measured one from the Crystallography Open Database", "before_relaxation": {"space_group": "R-3c", "cell": {"a": 4.62, "c": 14.509}, "sites": [["V", "6b", 0, 0, 0], ["B", "6a", 0, 0, 0.25], ["O", "18e", 0.3003, 0, 0.25]]}}, "measured": ["Measured at an unlisted temperature: a = 4.620 Å and c = 14.509 Å (Huppertz and Haberer, Zeitschrift für Naturforschung B 63, 713, 2008; COD 7209472). That crystal was made under high pressure. The relaxed volume is 2.5% larger. In the measured cell, the relaxed fractional coordinates put every atom within 0.01 Å of its measured place."], "notes_on_the_results": {"notes": ["Relaxed VBO₃: space group R-3c, 10 atoms in the primitive cell, 9.16 Å³ per atom, 3.98 g/cm³", "Neighbours: V has 6 O at 2.04 Å [VO₆ octahedron]. B has 3 O at 1.39 Å. O has 1 B at 1.39 Å and 2 V at 2.04 Å. The shortest V–V distance is 3.63 Å.", "Formation energy: −2.495 eV per atom, from bcc V (space group Im-3m), α-rhombohedral B (space group R-3m) and O₂ molecules.", "Magnetism: ferromagnetic, with a net moment of 2.00 μB per formula unit (μ₀M = 0.509 T). The moments within atomic spheres, whose radii are about 0.4 of each atom's shortest bond and so grow with it, are V 1.58 μB.", "This is the lowest state found from 12 collinear starts. On the structure relaxed from parallel spins, rougher runs with fewer k-points give the states these energies in meV per V, by the share of V–V pairs that are opposed: parallel, 0; 1/6 at 3.63 Å and 1/3 at 4.66 Å, +14.3; 1/3 at 3.63 Å and 2/3 at 4.66 Å, +23; half at 3.63 Å and 2/3 at 4.66 Å, +28; all at 3.63 Å and none at 4.66 Å, +59. With each relaxed and with the full k-points, the best other state of short period lies 22 meV per V higher. An order that turns over less often, as with two layers up and two down, or unevenly, as with one spin in four, lies closer to parallel spins, at +13.9 meV per V with the full k-points, but isn't counted as the best other state. The list leaves out further states, from +33 up.", "The V ions lie on a symmetry axis with their d level partly filled. Uniform strains that split it led to no clearly lower state, but no run started from a Jahn–Teller distortion that alternates from ion to ion. So rVV10 could have missed a gap that needs such a distortion, or an order of the orbitals or charges.", "Band gap (rVV10): none, so it is a metal. The density of states at the Fermi level, averaged over about 0.1 eV, is 0.38 per eV per atom. Its spin polarisation is 100%, in favour of the majority spin. It is a half-metal: the minority spin has a gap of 3.81 eV, with the Fermi level 2.62 eV above the gap's lower edge."]}, "run_times": {"this_calculation": ["The learned potential PET-OMat, first guess at the structure, which DFT may not use (10 atoms): 8 s on 4 vCPUs (AMD EPYC).", "VASP, rVV10 single point, 13 runs (10 atoms): from 29 s (196 k-points, light settings) to 3.5 min (864 k-points, spin-polarised) on 16 vCPUs, summing to 16 min.", "VASP, rVV10 single point, 7 runs (spin-polarised): from 80 s (20 atoms, 98 k-points, light settings) to 29 min (40 atoms, 216 k-points) on 32 vCPUs, summing to 52 min.", "The learned potential PET-OMat, finite-difference Hessian to precondition DFT's relaxation, 6 runs: from 9 s to 12 s (both of those: 10 atoms) on 4 vCPUs, summing to 62 s.", "VASP, rVV10 relaxation, 3 runs (10 atoms, spin-polarised): from 5.1 min (480 k-points, 3 steps) to 13 min (245 k-points, 5 steps) on 16 vCPUs (AMD EPYC), summing to 26 min.", "VASP, rVV10 relaxation, 3 runs (spin-polarised, 3 steps): from 8.0 min (20 atoms, 120 k-points) to 25 min (40 atoms, 60 k-points) on 32 vCPUs, summing to 53 min.", "VASP, rVV10 single point with band energies (10 atoms, 864 k-points, bands at 192 k-points, spin-polarised): 5.0 min on 16 vCPUs (AMD EPYC).", "Together these used 69 vCPU-hours."]}}